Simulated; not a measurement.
{"film": "Mo", "face": "Mo(110)", "precursor": "Mo(CH2CHCH2)4", "co_reactants": ["(CH3)3CNH2"], "about": "A calculated cycle of thermal atomic layer deposition (ALD), in growth on one face of the film itself, so it says nothing of nucleation on another material. Its values are calculated, and use a measurement only where they say so. The precursor and the process may never have been tried, and volatility wasn't calculated. * marks an adsorbed species, (g) a gas and (s) a solid. Formulas show which atoms are joined, and no multiple bonds.", "caveat": "In rev-vdW-DF2's tests of this slab with Cl, CO and an adatom, a finer k-mesh than the energies' moved an energy of adsorption by up to 0.03 eV (1.5%), a wider cell (where the site was the same) by 0.02 eV (0.8%), and more held layers by 0.02 eV (0.9%), where the percentages are of those energies' mean size.", "series": ["Thermal ALD on Mo(110) with (CH3)3CNH2, in which the metal's precursor changes", "Thermal ALD on Mo(110) from Mo(CH2CHCH2)4, in which the co-reactant changes", "Thermal ALD from Mo(CH2CHCH2)4 and (CH3)3CNH2, in which the film or its face changes"], "conditions": "Mo(CH2CHCH2)4 at 10 Pa for 2 s, then (CH3)3CNH2 at 100 Pa for 10 s, each followed by 5 s in vacuum.", "method": {"slab": "The slab was cut from the crystal at rev-vdW-DF2's lattice (a = 3.149 Å), and is 6.7 Å thick, with its lowest 50% of atoms held.", "dft": "Plane-wave PAW DFT in our DFT code. Each adsorbed fragment and each step was calculated alone on a slab about 11 to 14 Å wide. Learned potentials proposed poses and paths, and rev-vdW-DF2 gave the structures and the adsorbates' harmonic vibrations. r²SCAN+rVV10, optB88-vdW and RPBE are single points on those. optB88-vdW is close kin to rev-vdW-DF2, so their agreement shows little. RPBE has no dispersion, and can leave a molecule unbound on those structures, which acts as a false barrier to its landing, so its kinetics means little for bulky precursors.", "network": "The steps were listed by rule: the loss of each ligand, the scissions of small fragments, chosen transfers of H and of ligands, and the ways to volatile products. A step outside that list may be faster. A metal complex or silane that any of our cycles doses is taken only in the pose in which it lands, even where a step makes it on the face. Some have a form that is lower by 0.2 to about 2 eV, so such a step can be far too slow. A larger ligand breaks down only by the one or two routes that a rough search with the learned potential PET-MAD found easiest, and takes H in one order. That choice matters: for one Ru precursor, adding other cycles' carbon fragments cut the growth 7 to 600 times, and the precursor's own deposition thousands of times.", "rates": "Harmonic transition-state theory, on the adsorbates' own modes less a saddle's lowest, with those under 50 cm⁻¹ raised to that, and ideal gases with their full entropy. There's no tunnelling, and equivalent paths count once. Diffusion and a molecule's landing in its adsorbed state are assumed to have no barrier. An atom joins or leaves a solid, with no barrier, as a bare adatom. On a flat face a lone one usually lies well above the solid, so the last ligand may leave more easily at a real step or island. A metal atom can also do so with one of the face's O, as at a kink, and in a further run with one halogen. Either can give etching, which may or may not be real. Where DFT's layers of a compound film's own elements, or of Al or Zn, gather into islands, atoms also pass straight between those and the solids, which can speed etching as well as growth, though a step's values are a lone adatom's. Other atoms first have to leave theirs.", "simulation": "Our own mean-field rate equations, with 15 sites a nm² and nothing fitted to measurements, ran from the clean face for up to 100 cycles. Residues can go on building up for thousands, so even a growth that isn't marked as still changing may later fall, or stop. By-products never return, one with a metal, Si or B but no C or H leaves no faster than its vapour pressure in that functional allows (where it isn't also a reactant, and the calculated solids and 100 Pa of O2 can make it up; RPBE's is often many powers of ten above the others', and can give false etching), and the face keeps its structure. In a cycle, residues stay on top and block the face, and a solid that their chemical potentials favour is only noted. The precursor was also run by itself, on the steps that all its cycles on this face share, and once more with its metal's carbides, nitrides, oxides and phosphides free to grow and one atomic layer of the film within reach. Any carbon of its own can also become graphite, with no barrier, in a third such run, and in no other. In those three its own O, and its N except on a nitride, are crowded as its other fragments are. No other solid has a surface of its own, so the model can miss the growth of an oxide that ends a real window. The cycles ended sooner only where they repeated exactly, or were very slow to integrate. Any others are marked as still changing if their deposit varied by over 5% plus 0.005 atoms a nm² in the last 30, unless they swing. A swing's mean can depend on the time steps. Bare foreign adatoms that are under 1e-20 a site name no solid, unless the face also holds islands of them, or bare carbon chains.", "crowding": "A fragment's binding weakens as in DFT's layers of it, or of one with the same two or more atoms other than H, and steeply beyond the densest, which a small cell can make too sharp for a large ligand. Any other, and NH3, is raised by the layer's spreading pressure times its van der Waals footprint, and if it's volatile by at most its binding. Any attraction in DFT's layers is left out, unless single atoms gather into islands. A gas with a calculated vapour pressure counts as volatile above 1e-4 Pa, a sharp switch that can itself start or stop the growth. Only this cycle's own layers lend their curves, so another cycle on this face may crowd the same fragment differently. A molecule that may lie on top of the layer takes almost no room, so one that evaporates slowly can pile up past a layer. A metal complex's saddle is raised as its reactants are, and any other by the mean of its two sides. There are no hydrogen bonds between unlike species, so NH3 and H2O are hindered too much. In 5678 of our rev-vdW-DF2 calculations of a fragment or a saddle in a layer of another, made after this rule was chosen, the mean rise was 0.52 eV, and 0.80 eV by this rule, whose mean error was 0.50 eV (77% of the rises' mean size). 40% of those layers were of O, CO, Cl or F, and 75% on pure metals. A full layer can jam, since a step's products need their whole size in it, which can give a false lack of growth. Growth can be very sensitive to those sizes: making one residue 7% smaller cut one cycle's a hundredfold, and giving fragments that differ only in H their own sizes, in place of one, moved some onsets by over 200 K, in several functionals alike. The model also assumes that H crowds only H, that bare metal atoms crowd only each other, that a co-reactant's own O, N, halogen, Si, B, Al or Zn species crowd only each other (but for O beside a halide or oxide precursor), and that all the rest crowd each other. In DFT's layers those groups do crowd each other. The assumption stands in for a real layer's defects and for reactions on top of it, so the groups' amounts can add up to more than a real face holds. One further run has a single group. Where a layer was calculated in two cells, and its lone fragment binds more strongly in the wider one than in the narrower, that gain is left out, as is any smaller repulsion."}, "checks_against_measurements": ["This model missed our pass mark against published processes (70% of each outcome right, and temperatures within 50 K, better than guessing their median and 75% in order). So did an earlier version, whose cases guided its changes. It ran at its own doses, on flat faces, and is fitted to no case, but wasn't built blind to any. Growth counted, self-limited or not, at any temperature that the paper tried, unless one foreign solid stayed favoured. The figures are rev-vdW-DF2's. Its new cases are too few for a pass. Of 6 processes that grew the metal, it grew it in 3, but all of those are just old cases with one more dose. In 6 that grew an oxide or a nitride, it grew no metal, but nothing else either. For 7 precursors, its temperatures of decomposition were a mean 219 K from the published ones (42% of the absolute temperature; +162 K with its sign), or 120 K (23%; +40 K) if their carbon can become graphite, against 85 K for guessing their median. Many of the published ones are only upper bounds, and one is disputed. On the old cases, which are no test of the changes, it grew the metal in 19 of the 24 that did (RPBE in 4, and rev-vdW-DF2 in 2 if every adsorbate crowds every other), and wrongly in 3 of the 11 that didn't. It was off by 78 K (16%; +58 K) in 18 lowest reported temperatures of growth, against 47 K for guessing, and by 267 K (50%; +255 K) in 8 of decomposition, or 126 K (24%; +37 K) with graphite, against 86 K. Temperatures outside 50 to 650 °C count as those ends, and without graphite 9 of the 15 precursors didn't decompose below 650 °C. Most of the processes that grew the metal burn the ligands of Ru, Rh or Ir, and none confirms the model's growth from a chloride, or of a silicide or an aluminide.", "Against the tabulated enthalpies of 26 whole reactions of 12 precursors (halides, carbonyls and RuO₄), for each molecule of precursor, the mean absolute error was 1.57 eV (47% of the mean size) in rev-vdW-DF2, 1.59 (47%) in r²SCAN+rVV10, 1.94 (57%) in optB88-vdW and 1.76 (52%) in RPBE. Every one was too far uphill in every method, so the methods' spread doesn't show this error. VASP repeated three of them in all but RPBE, and was a further 0.05 to 0.36 eV uphill (2% to 13% of the error). In rev-vdW-DF2, 93 differences between them of over 0.3 eV (5.1 on average) were 15% off, and 95% had the right sign. So rev-vdW-DF2 missed our pass mark (0.5 eV and 15%). For 3 that burn two precursors' ligands, the mean absolute error was 5.53 eV (8.9% of the mean size) in rev-vdW-DF2, 4.46 (7.1%) in r²SCAN+rVV10, 5.67 (9.1%) in optB88-vdW and 4.88 (7.8%) in RPBE. So rev-vdW-DF2 missed our pass mark (the same).", "Against 15 barriers of small molecules on Ru, Rh, Ir and NiAl, derived from measurements (three are those of functionals that match molecular beams, one of them RPBE), the mean absolute error was 0.41 eV (46% of the mean size) in rev-vdW-DF2, 0.50 (55%) in r²SCAN+rVV10, 0.35 (39%) in optB88-vdW and 0.16 (18%) in RPBE. On average rev-vdW-DF2 put the 7 from the gas 0.56 eV (77%) too low, the 5 splittings on the surface 0.29 eV (31%) too low and the 3 recombinations 0.28 eV (22%) too high. In rev-vdW-DF2, 29 differences between them of over 0.2 eV (0.87 on average) were 58% off, and 86% had the right sign. So rev-vdW-DF2 missed our pass mark (0.2 eV and 25%, with differences under 50% off and 85% right in sign). RPBE met it. Trends between faces are barely tested. No measured case had a halogen, a precursor or a large ligand, or was on Mo or a silicide.", "Against 9 binding energies of H, O and small molecules on Ru, Rh and Ir, derived from measurements, the mean absolute error was 0.33 eV (29% of the mean size) in rev-vdW-DF2, 0.49 (43%) in r²SCAN+rVV10, 0.33 (29%) in optB88-vdW and 0.29 (25%) in RPBE. In rev-vdW-DF2, all of them were too strong. RPBE's error is mostly that of NH₃ and two alkanes, which it binds too weakly or not at all. In rev-vdW-DF2, 7 differences between them of over 0.2 eV (0.61 on average) were 25% off, and 100% had the right sign. So rev-vdW-DF2 missed our pass mark (0.2 eV and 25%, with differences under 50% off and 85% right in sign). Trends between faces are barely tested. No measured case had a halogen, a precursor or a large ligand, or was on Mo or a compound."], "this_network": {"fragments": 82, "steps": {"with a saddle": 120, "with no saddle on their lowest proposed path": 1, "with an estimated top": 5, "left out for want of a value": 1}, "layers": 12, "left_out": ["Mo(CH2CHCH2)2* + H* → Mo(CH2CHCH2)* + CH3CHCH2*"]}, "how_steps_are_given": "Each functional's list is the reaction energy and the barrier (electronic, in eV), and log10 of the rate constant per second at 200, 300 and 400 °C. All are for the bare face, and count from reactants that lie apart, so crowding changes them. A rate is the constant times each reactant's coverage, and a landing's is for one site at its dose's pressure. The bonds and the prefactor are rev-vdW-DF2's, and the prefactor goes with the electronic barrier at 300 °C. The lists of fastest steps rank only scissions, chosen transfers and desorption, and not additions or most other reverse steps, which may be faster.", "cycle": {"simulation": "rev-vdW-DF2's at 400 °C", "outcome": "no growth of Mo, with solid C favoured", "route": "A closed route for one unit of film, which doesn't run at any useful rate. It's pieced together from the commonest steps in any of that simulation's cycles, with a preference for taking up a co-reactant and for ordinary by-products.", "net": {"reaction": "Mo(CH2CHCH2)4(g) + (CH3)3CNH2(g) → Mo(s) + 14/3 CH3CHCH2(g) + CH3CN(g)", "electronic energy, and free energy at 200, 300 and 400 °C with each gas at 1 bar, in eV": {"rev-vdW-DF2": [0.59, -3.23, -3.96, -4.68], "r²SCAN+rVV10": [0.84, -2.98, -3.71, -4.43], "optB88-vdW": [0.53, -3.28, -4.02, -4.74], "RPBE": [-1.17, -4.99, -5.72, -6.44]}, "agreement": "The functionals agree on the sign at 300 °C, where they differ by up to 2.01 eV, or 46% of its mean size.", "by_other_methods": {"about": "Enthalpy at 298 K, partly from measurement. The gases and the solid's free atoms are in each method, in Gaussians, with rev-vdW-DF2's vibrations. The atoms condense by their elements' measured enthalpies of sublimation (CRC Handbook, 2000), and a compound forms from its elements in rev-vdW-DF2. It has no spin–orbit coupling, whose lowering of a heavy atom would put deposition further downhill. No rate or simulation uses it. Against the tabulated enthalpies of 12 reductions of gaseous halides and oxides by H₂, the mean absolute error was 0.46 eV (20% of the mean size) in ωB97M-V, 0.55 (23%) in ωB97M(2) and 0.35 (15%) in CCSD(T). So ωB97M-V missed our pass mark (0.5 eV and 15%). On the 26 reactions by which the slabs' methods were checked, the mean absolute error was 0.72 eV (21% of the mean size) in ωB97M-V, 0.85 (25%) in ωB97M(2) and 0.32 (9.4%) in CCSD(T). On the 3 that burn ligands, the mean absolute error was 1.68 eV (2.7% of the mean size) in ωB97M-V, 1.68 (2.7%) in ωB97M(2) and 0.32 (2.1%) in CCSD(T) (on the 1 that gave a value). No scored case had Rh or Ir.", "enthalpy_at_25_°C_eV": {"CCSD(T)": -0.33, "ωB97M-V": -0.81, "ωB97M(2)": 0.01}}}, "doses": [{"dose": "Mo(CH2CHCH2)4", "sum": "Mo(CH2CHCH2)4(g) + C2* + 8 H* → Mo(s) + 14/3 CH3CHCH2(g)", "steps": [{"step": "Mo(CH2CHCH2)4(g) → Mo(CH2CHCH2)4*", "rev-vdW-DF2": [-2.42, 0.0, 3.7, 3.7, 3.6], "r²SCAN+rVV10": [-2.95, 0.0, 3.7, 3.7, 3.6], "optB88-vdW": [-2.16, 0.0, 3.7, 3.7, 3.6], "RPBE": [-0.26, 0.0, 3.7, 3.7, 3.6]}, {"step": "Mo(CH2CHCH2)4* → Mo(CH2CHCH2)3* + CH2CHCH2*", "rev-vdW-DF2": [-4.38, 0.66, 5.3, 6.6, 7.6], "r²SCAN+rVV10": [-4.62, 0.64, 5.5, 6.8, 7.8], "optB88-vdW": [-4.08, 0.55, 6.5, 7.6, 8.4], "RPBE": [-3.48, 0.44, 7.7, 8.6, 9.3], "bonds_at_the_saddle": "Mo–C 2.67 Å", "log10_prefactor": 12.5}, {"step": "Mo(CH2CHCH2)3* → Mo(CH2CHCH2)2* + CH2CHCH2*", "rev-vdW-DF2": [-1.26, 0.07, 12.2, 12.3, 12.4], "r²SCAN+rVV10": [-1.43, 0.07, 12.2, 12.3, 12.4], "optB88-vdW": [-1.13, 0.08, 12.1, 12.2, 12.3], "RPBE": [-1.07, 0.09, 12.0, 12.1, 12.2], "bonds_at_the_saddle": "Mo–C 2.65 Å", "log10_prefactor": 12.9}, {"step": "Mo(CH2CHCH2)2* → Mo(CH2CHCH2)* + CH2CHCH2*", "rev-vdW-DF2": [0.3, 1.01, 2.2, 4.2, 5.5], "r²SCAN+rVV10": [0.34, 1.11, 1.1, 3.3, 4.8], "optB88-vdW": [0.26, 0.89, 3.5, 5.2, 6.4], "RPBE": [0.18, 0.85, 3.9, 5.6, 6.7], "bonds_at_the_saddle": "Mo–C 3.08 Å", "log10_prefactor": 13.1}, {"step": "Mo(CH2CHCH2)* → Mo* + CH2CHCH2*", "rev-vdW-DF2": [-0.13, 0.54, 6.8, 7.8, 8.5], "r²SCAN+rVV10": [-0.14, 0.53, 6.8, 7.8, 8.5], "optB88-vdW": [-0.15, 0.51, 7.0, 8.0, 8.6], "RPBE": [-0.2, 0.51, 7.0, 8.0, 8.6], "bonds_at_the_saddle": "Mo–C 3.01 Å", "log10_prefactor": 12.5}, {"step": "C2* + H* → CHC*", "times": "2/3", "rev-vdW-DF2": [0.15, 1.15, 1.3, 3.4, 4.9], "r²SCAN+rVV10": [0.21, 1.24, 0.4, 2.6, 4.2], "optB88-vdW": [0.14, 1.19, 0.9, 3.0, 4.6], "RPBE": [0.1, 1.15, 1.3, 3.4, 4.9], "bonds_at_the_saddle": "C–H 1.39 Å", "log10_prefactor": 13.5}, {"step": "CHC* + H* → C2H2*", "times": "2/3", "rev-vdW-DF2": [0.03, 1.1, 2.0, 4.1, 5.5], "r²SCAN+rVV10": [0.08, 1.2, 1.0, 3.2, 4.8], "optB88-vdW": [0.01, 1.11, 1.9, 4.0, 5.4], "RPBE": [-0.01, 1.1, 2.0, 4.1, 5.5], "bonds_at_the_saddle": "C–H 1.69 Å", "log10_prefactor": 13.8}, {"step": "C2* → 2 C*", "times": "1/3", "rev-vdW-DF2": [0.13, 1.78, -5.2, -2.0, 0.3], "r²SCAN+rVV10": [0.1, 1.82, -5.6, -2.3, 0.1], "optB88-vdW": [0.21, 1.78, -5.1, -1.9, 0.4], "RPBE": [0.35, 1.74, -4.7, -1.5, 0.7], "bonds_at_the_saddle": "C–C 2.06 Å", "log10_prefactor": 13.7}, {"step": "C* + H* → CH*", "times": "2/3", "rev-vdW-DF2": [0.01, 1.12, 1.5, 3.6, 5.0], "r²SCAN+rVV10": [0.03, 1.21, 0.5, 2.7, 4.3], "optB88-vdW": [-0.04, 1.13, 1.4, 3.5, 4.9], "RPBE": [-0.16, 1.08, 1.9, 3.9, 5.3], "bonds_at_the_saddle": "C–H 1.53 Å", "log10_prefactor": 13.4}, {"step": "C2H2* + CH* → CHCHCH*", "times": "2/3", "rev-vdW-DF2": [1.16, 1.34, 0.9, 2.7], "r²SCAN+rVV10": [1.32, 1.47, -3.0, -0.2, 1.7], "optB88-vdW": [1.18, 1.36, -1.9, 0.7, 2.5], "RPBE": [1.22, 1.38, -2.0, 0.6, 2.4], "bonds_at_the_saddle": "C–C 1.84 Å", "log10_prefactor": 12.7}, {"step": "CHCHCH* + H* → CH2CHCH*", "times": "2/3", "rev-vdW-DF2": [0.43, 0.82, 4.0, 5.6, 6.7], "r²SCAN+rVV10": [0.51, 0.91, 3.0, 4.8, 6.0], "optB88-vdW": [0.37, 0.78, 4.4, 5.9, 7.0], "RPBE": [0.35, 0.76, 4.7, 6.1, 7.2], "bonds_at_the_saddle": "C–H 1.53 Å", "log10_prefactor": 12.8}, {"step": "CH2CHCH* + H* → CH2CHCH2*", "times": "2/3", "rev-vdW-DF2": [0.37, 0.91, 4.3, 6.0, 7.2], "r²SCAN+rVV10": [0.41, 0.99, 3.4, 5.2, 6.5], "optB88-vdW": [0.37, 0.91, 4.2, 5.9, 7.1], "RPBE": [0.35, 0.91, 4.2, 5.9, 7.1], "bonds_at_the_saddle": "C–H 1.76 Å", "log10_prefactor": 13.9}, {"step": "CH2CHCH2* + H* → CH3CHCH2*", "times": "14/3", "rev-vdW-DF2": [0.69, 1.01, 2.5, 4.4, 5.8], "r²SCAN+rVV10": [0.79, 1.11, 1.4, 3.6, 5.1], "optB88-vdW": [0.61, 0.99, 2.8, 4.7, 6.0], "RPBE": [0.48, 0.92, 3.5, 5.3, 6.5], "bonds_at_the_saddle": "C–H 1.54 Å", "log10_prefactor": 13.3}, {"step": "CH3CHCH2* → CH3CHCH2(g)", "times": "14/3", "rev-vdW-DF2": [1.74, 1.74, -0.9, 2.4, 4.6], "r²SCAN+rVV10": [1.98, 1.98, -3.4, 0.3, 2.8], "optB88-vdW": [1.62, 1.62, 0.3, 3.4, 5.5], "RPBE": [0.72, 0.72, 10.0, 11.3, 12.2], "log10_prefactor": 17.6}, {"step": "Mo* → Mo(s)", "reaction_energy_eV": {"rev-vdW-DF2": -1.12, "r²SCAN+rVV10": -1.18, "optB88-vdW": -1.03, "RPBE": -0.99}}]}, {"dose": "(CH3)3CNH2", "sum": "(CH3)3CNH2(g) → CH3CN(g) + C2* + 8 H*", "steps": [{"step": "(CH3)3CNH2(g) → (CH3)3CNH2*", "rev-vdW-DF2": [-1.34, 0.0, 5.0, 4.9, 4.9], "r²SCAN+rVV10": [-1.49, 0.0, 5.0, 4.9, 4.9], "optB88-vdW": [-1.4, 0.0, 5.0, 4.9, 4.9], "RPBE": [-0.36, 0.0, 4.2, 3.8, 3.5]}, {"step": "(CH3)3CNH2* → (CH3)3CNH* + H*", "rev-vdW-DF2": [-0.88, 0.67, 7.3, 8.3, 8.9], "r²SCAN+rVV10": [-0.97, 0.68, 7.2, 8.2, 8.9], "optB88-vdW": [-0.83, 0.75, 6.5, 7.6, 8.4], "RPBE": [-0.57, 0.92, 4.7, 6.1, 7.1], "bonds_at_the_saddle": "N–H 1.34 Å", "log10_prefactor": 14.2}, {"step": "(CH3)3CNH* → (CH3)3CN* + H*", "rev-vdW-DF2": [-1.12, 0.32, 11.5, 11.9, 12.1], "r²SCAN+rVV10": [-1.22, 0.32, 11.5, 11.9, 12.1], "optB88-vdW": [-1.13, 0.36, 11.1, 11.5, 11.8], "RPBE": [-1.04, 0.35, 11.2, 11.6, 11.9], "bonds_at_the_saddle": "N–H 1.27 Å", "log10_prefactor": 14.6}, {"step": "(CH3)3CN* → CH3C(CH2)(CH3)N* + H*", "rev-vdW-DF2": [-0.26, 0.86, 5.0, 6.4, 7.3], "r²SCAN+rVV10": [-0.32, 0.9, 4.6, 6.0, 7.0], "optB88-vdW": [-0.15, 0.95, 4.1, 5.6, 6.7], "RPBE": [-0.01, 1.01, 3.5, 5.1, 6.2], "bonds_at_the_saddle": "C–H 1.56 Å", "log10_prefactor": 14.0}, {"step": "CH3C(CH2)(CH3)N* → CH3C(CH3)N* + CH2*", "rev-vdW-DF2": [-0.21, 0.54, 8.3, 9.2, 9.9], "r²SCAN+rVV10": [-0.28, 0.55, 8.2, 9.1, 9.8], "optB88-vdW": [-0.18, 0.57, 8.0, 9.0, 9.7], "RPBE": [-0.23, 0.59, 7.7, 8.7, 9.5], "bonds_at_the_saddle": "C–C 2.11 Å", "log10_prefactor": 14.0}, {"step": "CH3C(CH3)N* → CH3C(CH2)N* + H*", "rev-vdW-DF2": [-0.66, 0.54, 8.2, 8.9, 9.5], "r²SCAN+rVV10": [-0.76, 0.51, 8.5, 9.2, 9.7], "optB88-vdW": [-0.56, 0.62, 7.3, 8.2, 8.9], "RPBE": [-0.49, 0.67, 6.8, 7.8, 8.5], "bonds_at_the_saddle": "C–H 1.44 Å", "log10_prefactor": 13.7}, {"step": "CH3C(CH2)N* → CH3C(CH)N* + H*", "rev-vdW-DF2": [-0.41, 0.45, 9.5, 10.1, 10.6], "r²SCAN+rVV10": [-0.47, 0.46, 9.3, 10.0, 10.5], "optB88-vdW": [-0.41, 0.48, 9.1, 9.8, 10.4], "RPBE": [-0.39, 0.47, 9.3, 10.0, 10.5], "bonds_at_the_saddle": "C–H 1.56 Å", "log10_prefactor": 14.1}, {"step": "CH3C(CH)N* → CH3CN* + CH*", "rev-vdW-DF2": [-0.65, 0.61, 7.2, 8.3, 9.0], "r²SCAN+rVV10": [-0.81, 0.57, 7.7, 8.7, 9.4], "optB88-vdW": [-0.59, 0.69, 6.4, 7.6, 8.5], "RPBE": [-0.64, 0.69, 6.4, 7.5, 8.4], "bonds_at_the_saddle": "C–C 1.95 Å", "log10_prefactor": 13.7}, {"step": "CH3CN* → CH3CN(g)", "rev-vdW-DF2": [3.22, 3.22, -16.6, -10.7, -6.6], "r²SCAN+rVV10": [3.49, 3.49, -19.5, -13.1, -8.6], "optB88-vdW": [3.1, 3.1, -15.4, -9.7, -5.7], "RPBE": [2.25, 2.25, -6.2, -2.1, 0.7], "log10_prefactor": 17.6}, {"step": "CH2* → CH* + H*", "rev-vdW-DF2": [-0.77, 0.17, 11.3, 11.5, 11.6], "r²SCAN+rVV10": [-0.85, 0.16, 11.4, 11.5, 11.7], "optB88-vdW": [-0.77, 0.2, 11.0, 11.2, 11.4], "RPBE": [-0.75, 0.18, 11.2, 11.4, 11.5], "bonds_at_the_saddle": "C–H 1.51 Å", "log10_prefactor": 13.0}, {"step": "CH* → C* + H*", "times": "2", "rev-vdW-DF2": [-0.01, 1.11, 2.3, 4.2, 5.5], "r²SCAN+rVV10": [-0.03, 1.18, 1.5, 3.5, 4.9], "optB88-vdW": [0.04, 1.17, 3.6, 5.0], "RPBE": [0.16, 1.24, 0.9, 3.0, 4.5], "bonds_at_the_saddle": "C–H 1.53 Å", "log10_prefactor": 13.9}, {"step": "2 C* → C2*", "rev-vdW-DF2": [-0.13, 1.65, -4.3, -1.3, 0.9], "r²SCAN+rVV10": [-0.1, 1.72, -5.0, -1.9, 0.4], "optB88-vdW": [-0.21, 1.57, -3.5, -0.6, 1.4], "RPBE": [-0.35, 1.39, -1.5, 1.1, 2.8], "bonds_at_the_saddle": "C–C 2.06 Å", "log10_prefactor": 13.2}]}]}, "competing_reactions": {"fastest_steps_of_each_reactant_and_ligand": {"Mo(CH2CHCH2)4*": [{"step": "Mo(CH2CHCH2)4* → Mo(CH2CHCH2)3(CH2CHCH)* + H*", "rev-vdW-DF2": [-4.42, 0.53, 7.9, 8.7, 9.4], "r²SCAN+rVV10": [-4.67, 0.66, 6.5, 7.6, 8.4], "optB88-vdW": [-4.1, 0.61, 7.1, 8.1, 8.8], "RPBE": [-3.17, 0.92, 3.7, 5.3, 6.4], "bonds_at_the_saddle": "C–H 1.31 Å", "log10_prefactor": 13.4}, {"step": "Mo(CH2CHCH2)4* → Mo(CH2CHCH2)3* + CH2CHCH2*", "values": "as above"}, {"step": "Mo(CH2CHCH2)4* + H* → Mo(CH2CHCH2)3* + CH3CHCH2*", "note": "Its top isn't a converged saddle, but is held where a learned potential's was. In DFT further bonds parted beyond its top.", "rev-vdW-DF2": [-3.68, -3.5, -0.4, 1.8], "r²SCAN+rVV10": [-3.83, 1.67, -4.3, -1.0, 1.3], "optB88-vdW": [-3.47, 1.55, -3.0, 0.0, 2.2], "RPBE": [-3.0, 1.36, -1.0, 1.7, 3.6], "log10_prefactor": 13.7}, {"step": "Mo(CH2CHCH2)4* → Mo(CH2CHCH2)4(g)", "rev-vdW-DF2": [2.42, 2.42, -12.2, -7.2, -3.6], "r²SCAN+rVV10": [2.95, 2.95, -17.9, -11.8, -7.6], "optB88-vdW": [2.16, 2.16, -9.5, -4.9, -1.7], "RPBE": [0.26, 0.26, 10.7, 11.8, 12.5], "log10_prefactor": 14.1}], "(CH3)3CNH2*": [{"step": "(CH3)3CNH2* → (CH3)3CNH* + H*", "values": "as above"}, {"step": "(CH3)3CNH2* → CH3C(CH2)(CH3)NH2* + H*", "rev-vdW-DF2": [-0.56, 0.64, 6.9, 7.8, 8.5], "r²SCAN+rVV10": [-0.65, 0.66, 6.7, 7.7, 8.3], "optB88-vdW": [-0.47, 0.72, 6.0, 7.1, 7.9], "RPBE": [-0.25, 0.87, 4.5, 5.8, 6.8], "bonds_at_the_saddle": "C–H 1.54 Å", "log10_prefactor": 13.4}, {"step": "(CH3)3CNH2* → (CH3)3CNH2(g)", "rev-vdW-DF2": [1.34, 1.34, 3.3, 5.6, 7.2], "r²SCAN+rVV10": [1.49, 1.49, 1.7, 4.3, 6.1], "optB88-vdW": [1.4, 1.4, 2.7, 5.1, 6.8], "RPBE": [0.36, 0.36, 13.0, 13.1, 13.1], "log10_prefactor": 17.4}], "CH2CHCH2*": [{"step": "CH2CHCH2* → CH2CHCH* + H*", "rev-vdW-DF2": [-0.37, 0.53, 9.2, 10.0, 10.6], "r²SCAN+rVV10": [-0.41, 0.58, 8.7, 9.6, 10.3], "optB88-vdW": [-0.37, 0.54, 9.1, 9.9, 10.5], "RPBE": [-0.35, 0.57, 8.9, 9.7, 10.4], "bonds_at_the_saddle": "C–H 1.76 Å", "log10_prefactor": 14.7}]}, "the_precursor_alone": {"about": "One dose and purge of the precursor on the clean face at 400 °C, in rev-vdW-DF2's simulation.", "gases_given_off_less_taken_up_per_nm2": {"H2(g)": 12, "Mo(CH2CHCH2)4(g)": -1.2}, "left_on_each_nm2": {"C2*": 6.6, "C*": 0.89}, "one_of_its_routes": "Mo(CH2CHCH2)4(g) → Mo(s) + 10 H2(g) + 6 C2*", "steps": [{"step": "Mo(CH2CHCH2)4(g) → Mo(CH2CHCH2)4*", "values": "as above"}, {"step": "Mo(CH2CHCH2)4* → Mo(CH2CHCH2)3(CH2CHCH)* + H*", "values": "as above"}, {"step": "Mo(CH2CHCH2)3(CH2CHCH)* → Mo(CH2CHCH2)3* + CH2CHCH*", "note": "Its top isn't a converged saddle, but is held where a learned potential's was.", "rev-vdW-DF2": [-0.34, 1.57, -2.0, 0.9, 3.0], "r²SCAN+rVV10": [-0.36, 1.68, -3.2, 0.0, 2.2], "optB88-vdW": [-0.35, 1.44, -0.6, 2.1, 4.0], "RPBE": [-0.66, 1.12, 2.8, 4.9, 6.4], "log10_prefactor": 14.7}, {"step": "Mo(CH2CHCH2)3* → Mo(CH2CHCH2)2* + CH2CHCH2*", "values": "as above"}, {"step": "Mo(CH2CHCH2)2* → Mo(CH2CHCH2)(CH2CHCH)* + H*", "rev-vdW-DF2": [-0.03, 0.62, 7.9, 8.9, 9.6], "r²SCAN+rVV10": [-0.04, 0.68, 7.3, 8.4, 9.1], "optB88-vdW": [-0.09, 0.65, 7.6, 8.7, 9.4], "RPBE": [-0.26, 0.66, 7.5, 8.6, 9.3], "bonds_at_the_saddle": "C–H 1.68 Å", "log10_prefactor": 14.3}, {"step": "Mo(CH2CHCH2)(CH2CHCH)* → Mo(CH2CHCH2)* + CH2CHCH*", "rev-vdW-DF2": [-0.05, 0.9, 3.7, 5.3, 6.4], "r²SCAN+rVV10": [-0.03, 0.95, 3.2, 4.9, 6.1], "optB88-vdW": [-0.02, 0.9, 3.7, 5.3, 6.4], "RPBE": [0.09, 1.02, 2.5, 4.3, 5.6], "bonds_at_the_saddle": "Mo–C 3.18 Å", "log10_prefactor": 13.2}, {"step": "Mo(CH2CHCH2)* → Mo* + CH2CHCH2*", "values": "as above"}, {"step": "CH2CHCH2* → CH2CHCH* + H*", "times": "2", "values": "as above"}, {"step": "CH2CHCH* → CHCHCH* + H*", "times": "4", "rev-vdW-DF2": [-0.43, 0.39, 10.3, 10.8, 11.2], "r²SCAN+rVV10": [-0.51, 0.4, 10.2, 10.7, 11.1], "optB88-vdW": [-0.37, 0.41, 10.0, 10.6, 11.0], "RPBE": [-0.35, 0.4, 10.1, 10.7, 11.1], "bonds_at_the_saddle": "C–H 1.53 Å", "log10_prefactor": 14.2}, {"step": "CHCHCH* → C2H2* + CH*", "times": "4", "rev-vdW-DF2": [-1.16, 0.17, 11.2, 11.5, 11.7], "r²SCAN+rVV10": [-1.32, 0.15, 11.5, 11.8, 11.9], "optB88-vdW": [-1.18, 0.18, 11.1, 11.5, 11.7], "RPBE": [-1.22, 0.16, 11.4, 11.6, 11.9], "bonds_at_the_saddle": "C–C 1.84 Å", "log10_prefactor": 13.1}, {"step": "C2H2* → CHC* + H*", "times": "4", "rev-vdW-DF2": [-0.03, 1.07, 3.5, 5.3, 6.5], "r²SCAN+rVV10": [-0.08, 1.12, 3.0, 4.8, 6.1], "optB88-vdW": [-0.01, 1.1, 3.2, 5.0, 6.3], "RPBE": [0.01, 1.12, 3.0, 4.9, 6.2], "bonds_at_the_saddle": "C–H 1.69 Å", "log10_prefactor": 14.7}, {"step": "CHC* → C2* + H*", "times": "4", "rev-vdW-DF2": [-0.15, 1.0, 3.8, 5.5, 6.6], "r²SCAN+rVV10": [-0.21, 1.02, 3.6, 5.3, 6.5], "optB88-vdW": [-0.14, 1.05, 3.3, 5.1, 6.3], "RPBE": [-0.1, 1.05, 3.3, 5.0, 6.3], "bonds_at_the_saddle": "C–H 1.39 Å", "log10_prefactor": 14.3}, {"step": "CH* → C* + H*", "times": "4", "values": "as above"}, {"step": "2 C* → C2*", "times": "2", "values": "as above"}, {"step": "2 H* → H2*, with no saddle by assumption", "times": "10", "note": "Many starts of H2* fell apart as they relaxed on the learned potential PET-MAD, so the simulation lets it split and rejoin with no saddle, beside any path that has one. DFT didn't test that.", "reaction_energy_eV": {"rev-vdW-DF2": 1.01, "r²SCAN+rVV10": 1.13, "optB88-vdW": 0.99, "RPBE": 0.95}}, {"step": "H2* → H2(g)", "times": "10", "rev-vdW-DF2": [0.4, 0.4, 10.5, 11.1, 11.6], "r²SCAN+rVV10": [0.49, 0.49, 9.5, 10.3, 10.9], "optB88-vdW": [0.35, 0.35, 11.0, 11.6, 11.9], "RPBE": [0.21, 0.21, 12.6, 12.8, 13.0], "log10_prefactor": 14.7}, {"step": "Mo* → Mo(s)", "values": "as above"}]}, "by_thermodynamics": {"about": "Each reactant's most favourable overall reaction by itself or with the film, whatever its rate, among the calculated solids and this network's gases, by rev-vdW-DF2's free energy at 300 °C.", "Mo(CH2CHCH2)4": {"reaction": "23 Mo(s) + Mo(CH2CHCH2)4(g) → 12 Mo2C(s) + 10 H2(g)", "electronic energy, and free energy at 200, 300 and 400 °C with each gas at 1 bar, in eV": {"rev-vdW-DF2": [-7.78, -15.34, -16.41, -17.52], "r²SCAN+rVV10": [-6.24, -13.8, -14.87, -15.99], "optB88-vdW": [-7.06, -14.62, -15.69, -16.8], "RPBE": [-4.87, -12.42, -13.49, -14.61]}, "agreement": "The functionals agree on the sign at 300 °C, where they differ by up to 2.92 eV, or 19% of its mean size."}, "(CH3)3CNH2": {"reaction": "10 Mo(s) + (CH3)3CNH2(g) → 4 Mo2C(s) + Mo2N(s) + 11/2 H2(g)", "electronic energy, and free energy at 200, 300 and 400 °C with each gas at 1 bar, in eV": {"rev-vdW-DF2": [-1.01, -4.74, -5.25, -5.78], "r²SCAN+rVV10": [-0.18, -3.91, -4.42, -4.95], "optB88-vdW": [-0.9, -4.63, -5.13, -5.66], "RPBE": [0.59, -3.14, -3.65, -4.18]}, "agreement": "The functionals agree on the sign at 300 °C, where they differ by up to 1.60 eV, or 35% of its mean size."}}, "decomposition_in_the_gas": {"method": "Single points in Gaussian bases in our DFT code, on PBE0-D3(BJ) structures, for the single steps that a search with the learned potential OrbMol-v2 found likeliest. Saddles have transition-state theory's rates, and bonds that break without one a ceiling, from rejoining at every collision. The rates are for 10 Pa of the vapour in 100 Pa of N2, and are forward ones alone, so less is lost where the products rejoin. Surfaces, chains and routes of several steps aren't counted, and can be far faster. Against 5 measured rates of silanes' and aluminium alkyls' eliminations at high pressure, the rates were off by a mean factor of 18.1 in ωB97M-V, 19.8 in PBE0-D3(BJ) and 86.0 in r²SCAN-D4. As free-energy barriers, in ωB97M-V, 8 differences between them of over 0.2 eV (0.68 on average) were 29% off, and 100% had the right sign. So ωB97M-V missed our pass mark (tenfold, with differences under 50% off and 85% right in sign). No transition metal's rate was checked, nor the slowing at low pressure. These rates aren't in the simulation.", "Mo(CH2CHCH2)4": {"fastest_at_400_°C": "Mo(CH2CHCH2)4 → Mo(CH2CHCH2)3 + CH2CHCH2", "doubts": ["Some of these results are doubtful; see the notes after them."], "log10 of a ceiling on the calculated channels' forward rate per second at 200, 300 and 400 °C": {"ωB97M-V": [0.5, 4.2, 6.1], "PBE0-D3(BJ)": [1.8, 5.1, 6.3], "r²SCAN-D4": [3.1, 5.7, 6.5], "ωB97M(2)": [-4.4, 0.2, 3.4], "CCSD(T)": [-3.0, 1.3, 4.3]}, "notes_on_the_results": {"doubts": ["ωB97M-V's energy of Mo(CH2CHCH2)4 → Mo(CH2CHCH2)3 + CH2CHCH2 is 32 kJ/mol below CCSD(T)'s 255 (both electronic), so the main value is unsure.", "The energy of Mo(CH2CHCH2)4 → Mo(CH2CHCH2)3 + CH2CHCH2 by ωB97M(2) lies 44 kJ/mol outside the other functionals' 199 to 223 (all electronic). Either side may be wrong."]}}, "(CH3)3CNH2": {"fastest_at_400_°C": "(CH3)3CNH2 → CH3C(CH3)NH2 + CH3", "log10 of a ceiling on the calculated channels' forward rate per second at 200, 300 and 400 °C": {"ωB97M-V": [-17.9, -11.6, -7.0], "PBE0-D3(BJ)": [-16.1, -9.9, -5.6], "r²SCAN-D4": [-13.8, -7.9, -3.9], "ωB97M(2)": [-18.6, -12.3, -7.6], "CCSD(T)": [-18.3, -11.8, -7.1]}}}}, "simulated_growth": {"about": "Simulated every 25 °C. Growth is the metal's atoms a nm² in the last cycle, and counts from 0.15. It's unlimited, as in chemical vapour deposition, if it's over 30 or if a dose of the precursor by itself still deposits over a quarter as much after 200 to 1,900 s of it, on the shared steps, which lack any traps or routes that this cycle's add. That deposit may then still be changing, by tenfold or more. What one reactant deposits otherwise is named at about that share, and etching is a net loss of the metal. Such rates assume an endless supply of gas. Self-limited growth needn't be saturated, since the cycle may clear the residues that stop a reactant by itself. A window is where growth is self-limited, the metal's share of the deposit is within 9 at.% of the film's, the precursor doesn't go on depositing with its residues, and no foreign solid is named. One is named only if it's favoured at the end of every dose (in unlimited growth, of the precursor's), among the elements and the incomplete set of compounds, nearly all binary, that were calculated. The face also has to hold over one atom a nm² of each of its foreign elements, even if only in whole ligands, so a solid may be favoured within a window too. Of several, the one that gains most for each of its atoms is named, though another may be more stable. All four functionals put every checked deposition from a halide, a carbonyl or RuO4 too far uphill, by about half of its enthalpy's mean size, so a lack of growth, or etching, may be false even where they agree.", "doubt": "As the precursor lands, a ligand already lets go of much of its hold on the metal, so its binding includes that, and its first barriers aren't those of the whole molecule. Whether a search finds such a form is partly chance, and can make similar precursors' binding differ by over 2 eV. The precursor's carbon has no sink in the model's main runs, so any that stays shuts the face, and limits the growth by assumption. A lack of deposition by the precursor alone, or a window's upper end, is therefore no sign that it's stable. In the other limit, if its carbon can also become graphite with no barrier, which may be too easy, the precursor alone first goes on depositing at 225 °C in rev-vdW-DF2. Only bare C atoms and chains become graphite, so any other fragments can jam the face, and delay that by over 100 K.", "rev-vdW-DF2": {"outcomes": {"50 °C": "no growth of Mo, with solid MoC favoured", "75 to 650 °C": "no growth of Mo, with solid C favoured"}, "°C": [100, 150, 200, 250, 300, 350, 400], "Mo in a cycle": [0, 0, 0, 0, 0, 0, 0], "Mo from the precursor alone, with no sink for its carbon": [0, 0, 0, 0, 0, 0, 0], "Mo from the precursor alone, if its residues can form solids, and its carbon graphite, with no barrier": [0, 0, 0.084, 1.9, 22, 280, 2600], "C left in broken ligands by its first dose": [3.5, 3.6, 4.3, 13, 14, 14, 14], "at_400_°C_where_the_cycles_give_no_growth": {"left_on_each_nm2": {"C2*": 6.7, "C*": 0.86}, "most_limiting_step": "The face is still slowly filling with C, of which the doses remove less than they bring."}}, "r²SCAN+rVV10": {"outcomes": {"50 to 650 °C": "no growth of Mo, with solid C favoured"}, "°C": [100, 150, 200, 250, 300, 350, 400], "Mo in a cycle": [0, 0, 0, 0, 0, 0, 0], "Mo from the precursor alone, with no sink for its carbon": [0, 0, 0.027, 0, 0, 0, 0], "Mo from the precursor alone, if its residues can form solids, and its carbon graphite, with no barrier": [0, 0, 0.06, 0.4, 4.0, 46, 490], "C left in broken ligands by its first dose": [3.8, 4.1, 4.9, 7.4, 14, 14, 14], "at_400_°C_where_the_cycles_give_no_growth": {"left_on_each_nm2": {"C2*": 6.9, "C*": 0.4}, "most_limiting_step": "The face is still slowly filling with C, of which the doses remove less than they bring."}}, "optB88-vdW": {"outcomes": {"50 to 650 °C": "no growth of Mo, with solid C favoured"}, "°C": [100, 150, 200, 250, 300, 350, 400], "Mo in a cycle": [0, 0, 0, 0, 0, 0, 0], "Mo from the precursor alone, with no sink for its carbon": [0.0094, 0, 0, 0, 0, 0, 0], "Mo from the precursor alone, if its residues can form solids, and its carbon graphite, with no barrier": [0.022, 0.072, 1.7, 22, 380, 4200, 31000], "still_changing_in_the_last_cycle": "75 °C", "C left in broken ligands by its first dose": [4.6, 5.9, 12, 13, 14, 14, 14], "at_400_°C_where_the_cycles_give_no_growth": {"left_on_each_nm2": {"C2*": 6.5, "C*": 1.1}, "most_limiting_step": "The face is still slowly filling with C, of which the doses remove less than they bring."}}, "RPBE": {"outcomes": {"50 to 650 °C": "no growth of Mo, with solid C favoured"}, "°C": [100, 150, 200, 250, 300, 350, 400], "Mo in a cycle": [0, 0, 0, 0, 0, 0, 0], "Mo from the precursor alone, with no sink for its carbon": [0, 0, 0, 0, 0, 0, 0], "Mo from the precursor alone, if its residues can form solids, and its carbon graphite, with no barrier": [0.081, 0.13, 0.21, 0.32, 0.45, 0.63, 0.85], "C left in broken ligands by its first dose": [7.8, 7.1, 7.8, 9.0, 11, 11, 11], "at_400_°C_where_the_cycles_give_no_growth": {"left_on_each_nm2": {"C2*": 5.4, "C*": 0.99}, "most_limiting_step": "The face is still slowly filling with C, of which the doses remove less than they bring."}}, "rev-vdW-DF2, if every adsorbate crowds every other": {"50 to 100 °C": "no growth of Mo, with solid MoC favoured", "125 to 650 °C": "no growth of Mo, with solid C favoured"}}, "one_simulated_cycle": {"about": "Cycle 100 of rev-vdW-DF2's simulation at 400 °C, on each nm². Only the largest amounts are given.", "doses": [{"dose": "Mo(CH2CHCH2)4", "gases_given_off_less_taken_up": {}, "left_after_its_purge": {"C2*": 6.7, "C*": 0.86}}, {"dose": "(CH3)3CNH2", "gases_given_off_less_taken_up": {}, "left_after_its_purge": {"C2*": 6.7, "C*": 0.86}}]}, "simulated_window_up_to_400_°C": {"rev-vdW-DF2": "none", "r²SCAN+rVV10": "none", "optB88-vdW": "none", "RPBE": "none", "agreement": "No functional has one.", "rev-vdW-DF2, if every adsorbate crowds every other": "none", "rev-vdW-DF2, if the steps whose tops weren't found have no barrier": "none"}}